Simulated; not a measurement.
{"formula": "Tl2P2S6", "space_group": "Immm", "property": "infrared spectrum", "method": {"name": "r²SCAN, from the harmonic vibrations at Γ and the Born charges", "program": "dft", "known_error": "In our tests of r²SCAN on 200 measured infrared and Raman lines of 41 crystals, half of the frequencies were within 1.6% and nine in ten within 7%, soft ones worst, but no intensity was compared with a measurement."}, "notes": ["By symmetry, the optical modes are 5Ag + 3B1g + 3B2g + 4B3g, seen in Raman spectra alone; 4B1u + 3B2u + 4B3u, seen in infrared spectra alone; and Au, seen in neither.", "Only a few kinds of bond are examined in naming a mode's motion, so it may also stretch others.", "The lines are at their harmonic, transverse frequencies. Stability away from Γ wasn't calculated. Intensities are areas, averaged over directions and for a mole of the formula as it's written. A relative one has the largest as 100, and is null where symmetry forbids the line. Brackets give the direction of the field that is absorbed. Only the main shares of the kinetic energy are given.", "The values leave out spin–orbit coupling.", "The remaining notes are on the crystal's structure and ground state.", "The gap in r²SCAN is typically 20 to 30% too narrow, by our tests."], "structure": {"cell": {"a": 6.982, "b": 8.075, "c": 9.08}, "sites": [["Tl", "4g", 0, 0.2592, 0], ["P", "4i", 0, 0, 0.3374], ["S", "4h", 0, 0.1927, 0.5], ["S", "8m", 0.2406, 0, 0.2227]], "relaxed_in": "r²SCAN", "starting_structure": "a measured one from the Crystallography Open Database"}, "values": {"infrared_active_lines": 11, "strongest_line_cm-1": 532, "its_intensity_km_per_mol": 1270, "total_intensity_km_per_mol": 3162, "highest_polar_longitudinal_frequency_cm-1": 669, "lines": [{"frequency_cm-1": 20, "symmetry": "B1g", "relative_intensity": null, "raman_active": true, "kinetic_energy": "Tl 99%"}, {"frequency_cm-1": 27, "symmetry": "B3g", "relative_intensity": null, "raman_active": true, "kinetic_energy": "Tl 100%"}, {"frequency_cm-1": 35, "symmetry": "B3u (∥ a)", "relative_intensity": 9, "raman_active": false, "kinetic_energy": "S 53%, Tl 33%"}, {"frequency_cm-1": 39, "symmetry": "B2g", "relative_intensity": null, "raman_active": true, "kinetic_energy": "S 86%", "motion": "turns P₂S₆ groups"}, {"frequency_cm-1": 41, "symmetry": "B2u (∥ b)", "relative_intensity": 7, "raman_active": false, "kinetic_energy": "S 47%, Tl 38%, P 15%", "motion": "shifts P₂S₆ groups"}, {"frequency_cm-1": 44, "symmetry": "Ag", "relative_intensity": null, "raman_active": true, "kinetic_energy": "Tl 100%"}, {"frequency_cm-1": 47, "symmetry": "B1u (∥ c)", "relative_intensity": 11, "raman_active": false, "kinetic_energy": "S 48%, Tl 38%", "motion": "shifts P₂S₆ groups"}, {"frequency_cm-1": 68, "symmetry": "B3g", "relative_intensity": null, "raman_active": true, "kinetic_energy": "S 86%", "motion": "turns P₂S₆ groups"}, {"frequency_cm-1": 69, "symmetry": "B3u (∥ a)", "relative_intensity": 0, "raman_active": false, "kinetic_energy": "S 92%", "motion": "bends P₂S₆ groups"}, {"frequency_cm-1": 89, "symmetry": "B1g", "relative_intensity": null, "raman_active": true, "kinetic_energy": "S 99%", "motion": "turns P₂S₆ groups"}, {"frequency_cm-1": 111, "symmetry": "Au", "relative_intensity": null, "raman_active": false, "kinetic_energy": "S 100%", "motion": "bends P₂S₆ groups"}, {"frequency_cm-1": 157, "symmetry": "Ag", "relative_intensity": null, "raman_active": true, "kinetic_energy": "S 93%", "motion": "bends P₂S₆ groups"}, {"frequency_cm-1": 168, "symmetry": "B1g", "relative_intensity": null, "raman_active": true, "kinetic_energy": "S 100%", "motion": "bends P₂S₆ groups"}, {"frequency_cm-1": 187, "symmetry": "B2u (∥ b)", "relative_intensity": 2, "raman_active": false, "kinetic_energy": "S 89%", "motion": "bends P₂S₆ groups"}, {"frequency_cm-1": 196, "symmetry": "B2g", "relative_intensity": null, "raman_active": true, "kinetic_energy": "S 77%, P 23%", "motion": "bends P₂S₆ groups"}, {"frequency_cm-1": 225, "symmetry": "B1u (∥ c)", "relative_intensity": 10, "raman_active": false, "kinetic_energy": "S 88%", "motion": "bends P₂S₆ groups"}, {"frequency_cm-1": 246, "symmetry": "B3g", "relative_intensity": null, "raman_active": true, "kinetic_energy": "S 70%, P 30%", "motion": "bends P₂S₆ groups"}, {"frequency_cm-1": 248, "symmetry": "B3u (∥ a)", "relative_intensity": 2, "raman_active": false, "kinetic_energy": "S 88%", "motion": "bends P₂S₆ groups"}, {"frequency_cm-1": 307, "symmetry": "Ag", "relative_intensity": null, "raman_active": true, "kinetic_energy": "S 71%, P 29%", "motion": "bends P₂S₆ groups"}, {"frequency_cm-1": 343, "symmetry": "B3g", "relative_intensity": null, "raman_active": true, "kinetic_energy": "P 56%, S 44%", "motion": "stretches P–S antisymmetrically"}, {"frequency_cm-1": 387, "symmetry": "B1u (∥ c)", "relative_intensity": 30, "raman_active": false, "kinetic_energy": "S 80%, P 20%", "motion": "stretches P–S"}, {"frequency_cm-1": 415, "symmetry": "Ag", "relative_intensity": null, "raman_active": true, "kinetic_energy": "S 97%", "motion": "stretches P–S symmetrically"}, {"frequency_cm-1": 526, "symmetry": "B2u (∥ b)", "relative_intensity": 7, "raman_active": false, "kinetic_energy": "P 64%, S 36%", "motion": "stretches P–S"}, {"frequency_cm-1": 532, "symmetry": "B1u (∥ c)", "relative_intensity": 100, "raman_active": false, "kinetic_energy": "S 54%, P 46%", "motion": "stretches P–S"}, {"frequency_cm-1": 600, "symmetry": "Ag", "relative_intensity": null, "raman_active": true, "kinetic_energy": "P 61%, S 39%", "motion": "stretches P–S symmetrically"}, {"frequency_cm-1": 644, "symmetry": "B3u (∥ a)", "relative_intensity": 71, "raman_active": false, "kinetic_energy": "P 62%, S 38%", "motion": "stretches P–S antisymmetrically"}, {"frequency_cm-1": 648, "symmetry": "B2g", "relative_intensity": null, "raman_active": true, "kinetic_energy": "P 63%, S 37%", "motion": "stretches P–S antisymmetrically"}]}, "ground_state": {"method": "r²SCAN", "program": "dft", "energy_above_hull_meV_per_atom": 0, "magnetic_order": "none"}, "notes_on_the_results": {"notes": ["The Born charges, as means over directions and each element's atoms, are 2.00 for Tl, 2.52 for P and −1.51 for S. A line's dipole needn't follow from the mean Born charges, since their principal values run from 0.74 to 4.08 for P and from −2.37 to −0.63 for S."]}, "run_times": {"this_property": ["r²SCAN DFPT Γ-point phonons, permittivity and Born charges with their ground state (10 atoms, 72 k-points, 180-point k-mesh for the density and further k-points of its own for the field's response): 33 s on 16 vCPUs (AMD EPYC).", "r²SCAN DFPT Γ-point phonons with their ground state (10 atoms, 6×6×6 k-mesh): 37 s on 16 vCPUs (AMD EPYC).", "Together these used 19 vCPU-minutes."]}}